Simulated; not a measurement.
{"formula": "Ti6NbIn5", "space_group": "Cmmm", "property": "magnetic ordering temperature, exchange couplings and magnons", "method": {"name": "r²SCAN linear response, with a classical Monte Carlo", "program": "The DFT code and UppASD 6.0.2"}, "notes": ["The spins are turned slightly, with all the electrons free to relax, and the energy is mapped on E = −Σ J e·e over pairs of unit vectors, so a positive J favours parallel spins.", "The model leaves out anisotropy, which can hold a collinear order against a small gain.", "The Curie–Weiss temperature is much rougher than an ordering temperature, and can have the wrong sign where couplings compete.", "A coupling's neighbours are the number of such pairs that an atom of its first site has, on average.", "An element's sites are numbered as they come in the structure.", "The remaining notes are on the crystal's structure and ground state.", "r²SCAN can give a metal moments that are too large, or that the real one lacks, and can choose the wrong order."], "caution": "Some of these results are doubtful; see the notes after them.", "structure": {"cell": {"a": 4.212, "b": 12.954, "c": 8.316}, "sites": [["Ti", "4k", 0, 0, 0.2325], ["Ti", "8n", 0, 0.3347, 0.2448], ["Nb", "2b", 0.5, 0, 0], ["In", "2c", 0.5, 0, 0.5], ["In", "4i", 0, 0.165, 0], ["In", "4j", 0, 0.1656, 0.5]], "relaxed_in": "r²SCAN", "starting_structure": "a calculated one from the Alexandria database"}, "values": {"neel_temperature_K": null, "mean_field_temperature_K": null, "curie_weiss_temperature_K": -21, "model_keeps_the_order": false, "magnon_bandwidth_meV": null, "mean_spins_with_what_they_induce_μB": {"Ti1": 0.36, "Ti2": 0.79}, "chief_couplings": [{"pair": "Ti1–Ti2", "distance_Å": 3.0, "neighbours": 4, "spins": "opposed", "J_meV": 2.42}, {"pair": "Ti1–Ti2", "distance_Å": 4.98, "neighbours": 4, "spins": "parallel", "J_meV": 2.63}, {"pair": "Ti2–Ti2", "distance_Å": 3.04, "neighbours": 2, "spins": "parallel", "J_meV": 2.29}, {"pair": "Ti2–Ti2", "distance_Å": 4.07, "neighbours": 1, "spins": "opposed", "J_meV": -5.32}, {"pair": "Ti2–Ti2", "distance_Å": 4.21, "neighbours": 2, "spins": "parallel", "J_meV": -2.43}, {"pair": "Ti2–Ti2", "distance_Å": 5.91, "neighbours": 1, "spins": "opposed", "J_meV": 7.86}, {"pair": "Ti2–Ti2", "distance_Å": 5.98, "neighbours": 2, "spins": "opposed", "J_meV": -2.56}, {"pair": "Ti2–Ti2", "distance_Å": 6.81, "neighbours": 4, "spins": "parallel", "J_meV": 2.72}, {"pair": "Ti1–Ti1", "distance_Å": 3.87, "neighbours": 1, "spins": "opposed", "J_meV": -2.79}]}, "ground_state": {"method": "r²SCAN", "program": "dft", "energy_above_hull_meV_per_atom": 40, "magnetic_order": "antiferromagnetic"}, "notes_on_the_results": {"notes": ["In this calculation it is a metal.", "All of one atom's couplings add up to: Ti1 +7.09, Ti2 +28.1 meV. In such a sum each counts as positive where it favours this order. The model fades them out between 12 and 24 Å, and each sum is of the faded ones, though the chief couplings are given whole. In the model, parallel spins lie 9.9 meV per spin above this order, with the structure held.", "Cooled in UppASD, the model ends in a spiral or canted state, 8.6 meV per spin below this order. That gain is 45.0% of the cooled state's energy. In that state the Ti1–Ti2 pairs at 3.00 Å that are opposed in this order have a mean cosine of +0.20, and the Ti2–Ti2 pairs at 5.91 Å that are opposed in this order have a mean cosine of +1.00.", "In a classical Monte Carlo (UppASD) the cooled state orders at 175 K, against 201 K in mean field. Since that state isn't the collinear order that was calculated, neither of its temperatures is given as a value. Couplings from small turns may not hold so far from the calculated order, so they suggest only that turning some spins would lower it. Moments this small change their size as they turn, which the model leaves out, so the temperatures may be wrong by a factor of two or more.", "The response is on a k-mesh of 400 points, with a smearing of 0.1 eV.", "A metal's distant couplings converge slowly. In our test on 142 metals of up to 16 atoms, by the force theorem, a k-mesh 1.5 times as fine, with the couplings faded out by 36 Å, changed the mean-field temperature by a median 1%. It changed those stiffnesses and magnon speeds that we would give as values by a median 3%, and one in ten by over 14%, and it reversed the order's stability against small turns in 9 of the metals."]}, "run_times": {"this_property": ["r²SCAN single point (12 atoms, 80 k-points, spin-polarised, light settings): 34 s on 4 vCPUs (AMD EPYC).", "r²SCAN single point with exchange couplings (12 atoms, 400 k-points, spin-polarised): 28 min on 60 vCPUs (Intel Xeon).", "UppASD, classical Heisenberg Monte Carlo temperature scan with the model's ground state (6 spins and 4,534 couplings per cell, supercells of some thousands of spins): 6.2 min on 4 vCPUs (AMD EPYC).", "Together these used 28 vCPU-hours."]}}